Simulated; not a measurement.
{"material": "amorphous Al₆₁Nb₂₂Hf₁₇ oxide", "family": "amorphous high-κ oxides", "design": {"base": "Al", "second": "Nb", "second_percent": 22, "third": "Hf", "third_percent": 17, "fourth": null, "fourth_percent": 0, "nitrogen": 0}, "nominal_atomic_percent": {"Al": 21.75, "Hf": 6.06, "Nb": 7.84, "O": 64.35}, "method": "One cell of this glass, which learned potentials quenched from the melt and DFT then relaxed. One cell's values scatter about the glass's. Springs kept the hot anions from pairing. So fast a quench leaves more disorder than a real glass has, and the composition may really crystallise or unmix. VASP then calculated the cells in r²SCAN+rVV10 at one k-point, without spin. A cell counts as relaxed if no force is over 0.15 eV/Å. A learned potential proposes how the ions follow a strain or a field, and directions in which it slides are pinned. That can leave one cell's modulus a fifth too high. The moduli are Voigt's averages, an upper bound. Neighbours are counted within 1.32 times the cation's usual distance to its three nearest anions, and their means are over the cations. The mean bond length averages each kind of bond's median. The formation energy is from the elements' crystals and molecules, whose runs had their own cutoff and k-meshes, with no correction. The electrons' responses are plain r²SCAN's. The spectrum is of independent electrons on a finer mesh, with the empty bands raised by HSE06's shift. Tauc's line is fitted where α is 30,000 to 200,000 per cm, and no gap is given where it ends well below the cells' lowest transitions. The index is at 633 nm, from ε∞ in a finite field, with that spectrum's dispersion.", "check_against_measurements": {"summary": "Against measurements on dense films and bulk glasses of oxides and oxynitrides, this method's mean error, and its root-mean-square error in a change, were: density 1% low and 5% (45 cases); Young's modulus 18% low and 21% (29 cases); index 1% high and 3% (34 cases); dielectric constant κ 3% low and 37% (76 cases); Tauc gap 13% low and 23% (31 cases, and 1 with no value). Over amorphous materials of all sorts, they were 1% high and 2% for 50 bond lengths, and 1% high and 13% for 53 coordination numbers. No formation energy or thermal conductivity was compared.", "properties": {"density": {"bar": "met", "least_change_taken_as_resolved": "12%"}, "Young's modulus": {"bar": "missed, with an error in a change of 21% (23% among films), against a bar of 11% and 64% for predicting no change", "least_change_taken_as_resolved": "26%"}, "refractive index": {"bar": "missed, with an error in a change of 4.1% among films, against a bar of 3.5% and 19% for predicting no change", "least_change_taken_as_resolved": "7%"}, "dielectric constant κ": {"bar": "missed, with an error in a change of 37% (45% among films), against a bar of 15% and 90% for predicting no change", "least_change_taken_as_resolved": "57%"}, "Tauc gap": {"bar": "missed, with an error in a change of 23%, against a bar of 9% and 39% for predicting no change", "least_change_taken_as_resolved": "26%"}, "mean bond length": {"bar": "missed, with an error in a change of 2.7% among films, against a bar of 2% and 22% for predicting no change", "least_change_taken_as_resolved": "4%"}, "mean coordination number": {"bar": "missed, with an error in a change of 13% (15% among films), against a bar of 10% and 69% for predicting no change", "least_change_taken_as_resolved": "17%"}}}, "atoms_in_the_cell": {"Al": 22, "Hf": 6, "Nb": 8, "O": 65}, "density_g_per_cm3": 4.742, "youngs_modulus_gpa": 133.871, "mean_coordination": 5.0, "mean_bond_length_angstrom": 1.913, "formation_energy_ev_per_atom": -3.19, "bulk_modulus_gpa": 105.694, "shear_modulus_gpa": 51.932, "failures": [], "structure_from_the_learned_potential": {"cubic_cell_side_angstrom": 10.655, "positions_angstrom": {"Al": [[6.768, 4.932, 4.923], [1.569, 3.965, 3.6], [9.523, 1.154, 1.783], [4.742, 8.178, 8.337], [7.808, 3.917, 2.128], [4.706, 5.778, 10.158], [5.47, 7.826, 1.473], [7.207, 6.565, 6.935], [7.06, 0.116, 1.755], [7.67, 2.159, 9.91], [4.944, 1.302, 8.054], [9.436, 2.957, 4.375], [2.123, 10.1, 8.077], [4.766, 1.25, 2.85], [1.758, 6.842, 4.189], [3.481, 8.994, 5.606], [5.402, 7.641, 4.55], [9.453, 10.364, 8.579], [9.415, 10.644, 4.372], [4.328, 5.796, 6.416], [9.904, 5.198, 5.673], [7.792, 3.394, 7.16]], "Hf": [[1.188, 3.042, 0.233], [1.844, 6.456, 8.71], [2.887, 3.42, 8.442], [4.99, 2.902, 0.363], [10.6, 2.099, 7.313], [4.535, 4.848, 3.012]], "Nb": [[1.706, 10.303, 3.493], [3.152, 1.827, 5.743], [7.546, 8.156, 10.112], [10.291, 8.132, 6.425], [10.447, 5.852, 1.443], [9.121, 5.309, 9.277], [2.155, 8.599, 0.581], [6.423, 0.492, 5.402]], "O": [[6.903, 4.82, 6.762], [2.183, 9.69, 9.802], [7.138, 2.134, 6.106], [0.593, 6.484, 5.483], [1.136, 8.251, 7.6], [8.848, 1.381, 8.532], [3.082, 2.477, 10.385], [10.112, 4.38, 10.619], [5.099, 9.32, 4.915], [5.443, 6.852, 7.417], [8.466, 4.37, 4.828], [3.505, 9.034, 7.417], [2.41, 2.568, 4.196], [6.319, 0.486, 3.364], [2.637, 5.361, 3.732], [3.716, 7.158, 9.444], [4.36, 2.94, 2.392], [1.156, 7.084, 0.041], [6.531, 4.443, 3.196], [7.974, 3.737, 8.949], [9.569, 3.885, 7.026], [2.068, 4.825, 9.758], [6.799, 8.999, 1.198], [0.252, 1.492, 0.816], [10.492, 9.312, 4.971], [1.011, 4.25, 1.926], [0.868, 2.769, 8.944], [8.959, 5.291, 2.283], [3.149, 0.95, 8.002], [7.798, 6.708, 8.67], [8.977, 6.648, 6.325], [4.369, 2.746, 7.059], [8.722, 10.523, 2.699], [3.199, 0.345, 2.773], [5.971, 1.837, 9.357], [5.472, 1.023, 1.181], [10.556, 5.948, 8.344], [7.03, 3.421, 0.64], [4.342, 5.022, 1.036], [4.721, 4.255, 9.292], [3.86, 8.458, 1.236], [8.144, 1.049, 0.586], [0.167, 4.038, 4.584], [2.507, 10.641, 5.495], [4.716, 1.564, 4.714], [1.742, 2.844, 6.677], [6.193, 8.876, 9.079], [6.77, 6.781, 5.165], [2.28, 8.537, 4.23], [5.231, 6.952, 2.952], [2.928, 5.325, 7.375], [8.911, 2.623, 2.729], [0.239, 0.774, 3.408], [4.942, 4.813, 5.087], [6.041, 6.803, 0.143], [8.913, 9.385, 9.955], [3.827, 7.173, 5.407], [9.721, 1.556, 5.428], [7.943, 10.172, 5.258], [0.438, 0.154, 7.916], [5.638, 0.079, 7.058], [1.12, 9.401, 1.884], [9.066, 6.669, 0.091], [0.629, 6.826, 2.754], [9.07, 9.073, 7.422]]}}, "structure_relaxed_by_dft": {"cubic_cell_side_angstrom": 10.648, "positions_angstrom": {"Al": [[6.764, 4.924, 4.919], [1.562, 3.96, 3.597], [9.518, 1.143, 1.785], [4.754, 8.179, 8.334], [7.8, 3.914, 2.117], [4.716, 5.777, 10.15], [5.48, 7.814, 1.47], [7.197, 6.572, 6.928], [7.061, 0.104, 1.75], [7.653, 2.145, 9.907], [4.926, 1.291, 8.052], [9.431, 2.959, 4.366], [2.109, 10.074, 8.055], [4.767, 1.246, 2.856], [1.75, 6.838, 4.176], [3.471, 8.986, 5.602], [5.401, 7.643, 4.537], [9.442, 10.348, 8.579], [9.405, 10.639, 4.368], [4.326, 5.797, 6.407], [9.903, 5.203, 5.685], [7.761, 3.391, 7.155]], "Hf": [[1.192, 3.048, 0.229], [1.854, 6.476, 8.709], [2.878, 3.446, 8.434], [4.978, 2.899, 0.368], [10.58, 2.097, 7.324], [4.532, 4.85, 3.011]], "Nb": [[1.701, 10.306, 3.506], [3.145, 1.825, 5.757], [7.574, 8.129, 10.116], [10.284, 8.132, 6.424], [10.429, 5.863, 1.42], [9.125, 5.276, 9.199], [2.167, 8.612, 0.585], [6.405, 0.483, 5.401]], "O": [[6.896, 4.828, 6.757], [2.188, 9.689, 9.786], [7.119, 2.128, 6.106], [0.595, 6.489, 5.488], [1.143, 8.284, 7.59], [8.84, 1.376, 8.535], [3.078, 2.479, 10.363], [10.111, 4.399, 10.584], [5.095, 9.323, 4.906], [5.439, 6.853, 7.408], [8.461, 4.355, 4.856], [3.511, 9.018, 7.41], [2.394, 2.557, 4.199], [6.332, 0.497, 3.365], [2.633, 5.355, 3.736], [3.73, 7.159, 9.446], [4.364, 2.934, 2.397], [1.17, 7.098, 0.031], [6.531, 4.437, 3.195], [7.942, 3.715, 8.943], [9.55, 3.925, 7.09], [2.052, 4.834, 9.749], [6.815, 8.977, 1.206], [0.247, 1.498, 0.813], [10.49, 9.319, 4.973], [1.009, 4.25, 1.923], [0.868, 2.776, 8.934], [8.955, 5.278, 2.274], [3.141, 0.936, 7.968], [7.801, 6.686, 8.656], [8.967, 6.648, 6.322], [4.361, 2.744, 7.058], [8.714, 10.501, 2.696], [3.21, 0.33, 2.792], [5.952, 1.823, 9.354], [5.466, 1.01, 1.184], [10.574, 5.98, 8.307], [7.019, 3.413, 0.635], [4.344, 5.012, 1.029], [4.71, 4.258, 9.28], [3.873, 8.448, 1.241], [8.138, 1.046, 0.588], [0.168, 4.039, 4.598], [2.493, 10.625, 5.506], [4.707, 1.56, 4.718], [1.728, 2.836, 6.667], [6.214, 8.85, 9.08], [6.761, 6.773, 5.155], [2.274, 8.532, 4.228], [5.234, 6.936, 2.948], [2.922, 5.335, 7.363], [8.902, 2.622, 2.723], [0.227, 0.785, 3.407], [4.937, 4.8, 5.086], [6.06, 6.78, 0.153], [8.939, 9.366, 9.962], [3.836, 7.173, 5.394], [9.709, 1.568, 5.431], [7.94, 10.174, 5.267], [0.427, 0.156, 7.904], [5.629, 0.067, 7.067], [1.123, 9.393, 1.899], [9.061, 6.651, 0.061], [0.629, 6.817, 2.74], [9.045, 9.063, 7.419]]}}, "run_times": ["melt and quench on the learned potential PET-MAD-S 1.6 (with VASP's single points, to correct its pressure), 6 runs (101 atoms): 3,807 to 4,363 s each on 4 vCPUs (Intel Xeon).", "r²SCAN+rVV10 relaxation in VASP, 6 runs (101 atoms): 318 to 617 s each on 16 vCPUs (AMD EPYC, Intel Xeon).", "r²SCAN response to a field in VASP, 4 runs (101 atoms): 1,730 to 1,880 s each on 16 vCPUs (AMD EPYC).", "r²SCAN+rVV10 force constants in VASP, 4 runs (101 atoms): 677 to 873 s each on 16 vCPUs (AMD EPYC, Intel Xeon).", "r²SCAN+rVV10 elastic constants in VASP, 6 runs (101 atoms): 851 to 1,179 s each on 16 vCPUs (AMD EPYC, Intel Xeon).", "HSE06 levels in VASP, 4 runs (101 atoms): 129 to 220 s each on 16 vCPUs (AMD EPYC, Intel Xeon).", "r²SCAN optical spectrum in VASP, 4 runs (101 atoms): 590 to 790 s each on 16 vCPUs (AMD EPYC)."]}